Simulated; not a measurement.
{"formula": "CrTiO4(SO4)", "space_group": "P1", "property": "effective masses", "method": {"name": "r²SCAN without spin–orbit coupling or phonons, as the bare bands' conductivity masses, averaged over each edge's carriers at 300 K", "program": "The DFT code and BoltzTraP2 26.3.1"}, "notes": ["A carrier's mass is the harmonic mean over directions.", "The distance to the next band is the least at one k-point, among the states within 0.1 eV of the edge.", "A density-of-states mass gives the effective density of states at 300 K, and can lie under the conductivity mass where a band isn't parabolic.", "Values are capped at 50 mₑ. A heavier mass is only rough, and the interpolation's noise can make it far too light.", "Coordinates of k are in the reciprocal axes of the conventional cell.", "The remaining notes are on the crystal's structure and ground state.", "The gap in r²SCAN is typically 20 to 30% too narrow, by our tests."], "caution": "Some of these results are doubtful; see the notes after them.", "values": {"electron_mass_mₑ": 3.3, "electron_masses_by_direction_mₑ": {"at 14° from [011]": 1.7, "at 22° from [110]": 4.2, "at 16° from [101]": 13}, "electron_density_of_states_mass_mₑ": 3.9, "effective_density_of_conduction_states_at_300_K_per_cm3": 2e+20, "conduction_bottom_at": "zone-boundary point k = (0, 0.5, −0.5)", "distance_to_the_next_conduction_band_eV": 0.1, "hole_mass_mₑ": "over 50", "hole_masses_by_direction_mₑ": {"at 21° from [011]": 36, "at 17° from c": "over 50", "at 11° from the normal to the bc plane": "over 50"}, "hole_density_of_states_mass_mₑ": 20, "effective_density_of_valence_states_at_300_K_per_cm3": 2.2e+21, "valence_top_at": "near k = (0.41, −0.29, 0.18)", "distance_to_the_next_valence_band_eV": 0.04}, "structure": {"cell": {"a": 8.6, "b": 8.631, "c": 8.843, "alpha": 116.55, "beta": 91.44, "gamma": 119.31}, "sites": [["Cr", "1a", 0, 0, 0], ["Cr", "1a", 0.0614, 0.5901, 0.4978], ["Cr", "1a", 0.7589, 0.0004, 0.478], ["Ti", "1a", 0.1661, 0.0854, 0.6657], ["Ti", "1a", 0.3738, 0.4878, 0.3043], ["Ti", "1a", 0.8637, 0.4965, 0.8261], ["S", "1a", 0.2373, 0.5316, 0.9768], ["S", "1a", 0.4891, 0.2998, 0.5007], ["S", "1a", 0.5379, 0.2879, -0.0092], ["O", "1a", 0.0024, 0.5693, 0.669], ["O", "1a", 0.0512, 0.9905, 0.8185], ["O", "1a", 0.0905, 0.579, 0.9769], ["O", "1a", 0.1627, 0.8374, 0.5483], ["O", "1a", 0.1946, 0.1839, 0.1741], ["O", "1a", 0.1596, 0.3351, 0.8001], ["O", "1a", 0.213, 0.5217, 0.4423], ["O", "1a", 0.2288, 0.4764, 0.1163], ["O", "1a", 0.3015, 0.1954, 0.5271], ["O", "1a", 0.4071, 0.2446, 0.8403], ["O", "1a", 0.4183, 0.6977, 0.0061], ["O", "1a", 0.5111, 0.154, 0.3601], ["O", "1a", 0.4998, 0.4633, 0.4716], ["O", "1a", 0.4916, 0.1042, -0.0129], ["O", "1a", 0.5389, 0.4474, 0.1574], ["O", "1a", 0.5481, 0.7795, 0.4173], ["O", "1a", 0.6358, 0.4229, 0.6757], ["O", "1a", 0.7286, 0.4015, 0.973], ["O", "1a", 0.7795, 0.0466, 0.3266], ["O", "1a", 0.7911, 0.2039, 0.6609], ["O", "1a", 0.8503, 0.0527, 0.0241], ["O", "1a", 0.8818, 0.4502, 0.3359], ["O", "1a", 0.914, 0.7632, 0.9726], ["O", "1a", 0.9273, 0.9637, 0.5144]], "relaxed_in": "r²SCAN", "starting_structure": "a calculated one from the Materials Project"}, "ground_state": {"method": "r²SCAN", "program": "dft", "energy_above_hull_meV_per_atom": 26, "magnetic_order": "none"}, "notes_on_the_results": {"notes": ["The valence band comes within 0.02 eV of its top at the zone-boundary point k = (0, 0.5, −0.5) too.", "Holes, whose edge lies at a point near k = (0.41, −0.29, 0.18): 35.8 mₑ at 21° from [011], 54 at 17° from c and 180 at 11° from the normal to the bc plane, with a harmonic mean of 58. Their band comes within 0.02 eV of that edge at the zone-boundary point k = (0, 0.5, −0.5), where the gap counts as direct. Their density-of-states mass, with all bands and valleys, is 19.8 mₑ. At the edge's own wavevector, the next band lies 0.09 eV lower. Among the states within 0.1 eV of the edge, that vertical distance falls to about 0.04 eV.", "The remaining notes are on the crystal's structure and ground state.", "The crystal's relaxation moved far from the starting structure."], "on_the_method": {"known_error": "We have no test on bands as narrow as its electrons' and holes', whose masses depend strongly on the functional, and whose real carriers often hop as small polarons."}}, "run_times": {"this_property": ["r²SCAN single point with band energies, 5 runs (33 atoms, 3×3×3 k-mesh): from 14 s (bands at 1 k-point) to 1.9 min (bands at 320 k-points) on 16 vCPUs (AMD EPYC), summing to 5.4 min.", "BoltzTraP2, band interpolation and Boltzmann transport (33 atoms, 11 bands, 325 irreducible k-points): 4 s on 4 vCPUs (AMD EPYC).", "Together these used 86 vCPU-minutes."]}}